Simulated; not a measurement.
{"what": "The least recoil energy that knocks HfCl off a surface, as in sputtering and in the ion step of plasma atomic layer etching", "surface": "amorphous HfO₂ with 6.7 OH per nm², then modified (OH replaced by Cl: 8 in the cell, or 6.7 per nm²)", "kick": "It's given to the group HfCl, led by its Hf, with ligands that it shared with its neighbours, along the outward normal. All its atoms get the same velocity, whereas a real collision usually hits one. Of a recoil of the Hf alone, only 83% would be the motion of the group as a whole, so its threshold could be quite different.", "series": "Other records change the material, its ending, the modifier, its coverage, the kicked atoms or the angle.", "method": "Born–Oppenheimer molecular dynamics in plane-wave PAW DFT, with r²SCAN in VASP, a cutoff of 400 eV and no dipole correction. It has Γ alone, Gaussian smearing of 0.08 eV, whose free energy it follows, and the PAW files Cl, H, Hf_pv and O.", "search": "The kicked atoms are given one common velocity, and the rest start still, at 0 K. Velocity Verlet moves them on VASP's forces, with no thermostat and a time step that keeps each move under about 0.1 Å. As bonds stretch, the electrons are solved again from spin-polarised starts, and a lower state is taken. A trial near the threshold then goes back to about where that state became the lower. The energy that it still gains is added to the outward motion of the kicked atoms and their ligands. A trial ends once the leading atom has turned back, or has come clear, with whatever it carries, by 2.5 Å more than the covalent radii's sum and at least 4 Å, or by 0.8 Å less once it's over the whole slab and pulled by under 0.2 eV/Å. One that does neither in 1.6 ps or 700 steps, or that nears the slab's next image, counts as not leaving. One that is clear counts as leaving if it has energy to spare. That is its kinetic energy along the normal, less the binding that remains and the numerical drift of the total energy, of which a hot molecule, or one with atoms that weren't kicked, is charged only its rise's share. The binding comes from the slab and the fragment calculated apart, each neutral and as it stands. Kicks are tried until one that takes it off and one that doesn't lie within 6%. That assumes that a stronger kick never does less, which can fail where the atom runs into others or can take them with it. Where that seemed likely, a weaker kick was tried too.", "limits": "This is one site and one direction, and counts only the first flight. What leaves is taken to be neutral, and the electrons stay in their lowest state that was found. Their total spin is free to change, which a real flight may be too quick for, and would then cost more. There are no vibrations, which would spread the threshold, and no spin–orbit coupling, which would lower it for a heavy open-shell atom. It isn't the ion energy at which sputtering begins, since an ion passes on only part of its energy, and that has to be turned outwards.", "check_against_measurements": "Three thresholds in r²SCAN were checked against electron-beam damage. A threshold's largest part is the energy to free an atom, which was checked by 24 elements' cohesive energies, without zero-point or spin–orbit terms. In r²SCAN those are a mean of 0.36 eV (6%) off, and the differences between elements 0.51 eV (25%), of which 94% have the right sign. The three thresholds meet the marks that were set beforehand, and those differences miss theirs, of 20%. Neither check has a surface of this sort, so it's unchecked.", "slab": "Hf₂₈Cl₈H₆O₅₅, over 119 Å². The slab was cut from a glass that the learned potential PET-MAD-S 1.6 quenched from the melt, and that r²SCAN+rVV10 relaxed to zero stress. Its lower part is held, and carries three split water molecules. That potential placed the water, and annealed the slab, and r²SCAN+rVV10 then chose among several forms. Of the surface before its modification: This is one patch of 1.2 nm² of one glass, whose sites differ from each other and from other patches'. The modified layer is the lowest, in r²SCAN+rVV10 in our DFT code, of those that learned potentials proposed after 10,461 trial structures. A plasma leaves a layer that is less ordered, and often thicker. Its lattice is r²SCAN+rVV10's, from our DFT code. Its free atoms were relaxed in r²SCAN in VASP, to a largest force of 0.04 eV/Å.", "threshold_in_r²SCAN": {"eV": 15.2, "between_eV": [14.92, 15.38], "found": "as the middle of those two kicks, to within 1.5%", "the_Hf_leaves_just_above_it_as": "HfCl₄"}, "the_kicked_atoms": {"about": "In r²SCAN, before the kick. Bonds are judged by distance, up to 1.25 times the covalent radii's sum, but none is counted between a compound's cations, and only one for an H on a non-metal. Bader's charges scatter by about 0.1 e between like atoms.", "kicked_mass_Da": 213.9, "depth_of_the_Hf_under_the_highest_atom_Å": 3.66, "bonds_to_the_rest_Å": {"Hf–O": [1.95, 1.97, 2.04], "Hf–Cl": [2.59, 2.79, 2.89], "Cl–Hf": [2.69]}, "bonds_within_the_group_Å": {"Hf–Cl": [2.55]}, "in_the_way": "Going straight, a kicked Hf would pass 2.31 Å from Cl 92. They're 2.79 Å apart at rest, and their covalent radii sum to 2.77. That atom is carried off too.", "Bader_charges_e": {"the_kicked_Hf": 2.51, "the_whole_group": 1.85, "mean_of_the_atoms_that_hold_it": {"Cl": -0.67, "Hf": 2.59, "O": -1.27}}, "the_slab's_gap_on_these_k_points_eV": 4.23}, "frozen_removal_energy": {"about": "The energy to take the kicked atoms far away with every atom frozen, theirs and the slab's, as single points on the r²SCAN structure. The slab and the free atoms are each neutral, and each the lowest that a few starting spins led to. The other methods start from r²SCAN's electronic states, and only rVV10 has long-range dispersion. Nothing relaxes, so it's more than a desorption energy.", "eV": {"r²SCAN": 19.06, "r²SCAN+rVV10": 19.53, "PBEsol": 18.96, "RPBE": 16.47, "HSE06": 19.07}, "the_methods": "agree that it costs energy", "spread_eV": 3.07, "spread_%_of_r²SCAN's": 16.1, "moments_in_r²SCAN_μB": {"free HfCl": 1, "the slab that is left": 3.0}}, "trials_in_r²SCAN": [{"kick_eV": 13.21, "outcome": "the Hf turned back", "after_fs": 325, "steps_calculated": 111, "highest_rise_of_the_group's_centre_Å": 3.44, "drift_of_the_total_energy_%_of_the_kick": 3.7}, {"kick_eV": 14.92, "outcome": "the Hf turned back", "after_fs": 383, "steps_calculated": 131, "highest_rise_of_the_group's_centre_Å": 3.71, "drift_of_the_total_energy_%_of_the_kick": 3.8}, {"kick_eV": 15.38, "outcome": "HfCl₄ leaves", "after_fs": 555, "steps_calculated": 191, "highest_rise_of_the_group's_centre_Å": 6.3, "binding_that_remains_eV": 0.05, "spare_eV": 0.62, "drift_of_the_total_energy_%_of_the_kick": 5.3}, {"kick_eV": 15.86, "outcome": "HfCl₄ leaves", "after_fs": 456, "steps_calculated": 162, "highest_rise_of_the_group's_centre_Å": 6.7, "binding_that_remains_eV": 0.04, "spare_eV": 1.56, "drift_of_the_total_energy_%_of_the_kick": 5.2}, {"kick_eV": 16.85, "outcome": "HfCl₄ leaves", "after_fs": 453, "steps_calculated": 164, "highest_rise_of_the_group's_centre_Å": 7.96, "binding_that_remains_eV": 0.01, "spare_eV": 3.34, "drift_of_the_total_energy_%_of_the_kick": 4.8}, {"kick_eV": 26.98, "outcome": "HfCl₄ leaves", "after_fs": 200, "steps_calculated": 100, "highest_rise_of_the_group's_centre_Å": 6.31, "kinetic_energy_along_the_normal_eV": 10.97, "binding_that_remains_eV": 0.05, "spare_eV": 10.66, "gained_by_changes_of_spin_state_eV": 0.01, "drift_of_the_total_energy_%_of_the_kick": 1.4}], "the_slowest_flight_that_left": {"about": "In r²SCAN, after the kick of 15.38 eV. The rise, the kinetic energy and the pull are along the normal, for the centre of mass of the kicked atoms with any ligands that hung on them, less any that have broken away. Their moment is that within the PAW spheres, which hold only part of it.", "columns": ["fs", "rise_Å", "kinetic_energy_eV", "the_cell's_potential_energy_eV", "pull_back_eV_per_Å", "moment_μB"], "rows": [[15.21, 0.55, 12.92, 2.18, 7.01, 0.0], [31.55, 1.06, 9.12, 5.08, 7.22, 0.0], [48.88, 1.51, 6.23, 7.12, 5.44, 0.0], [71.79, 2.0, 4.09, 8.58, 3.44, 0.0], [101.95, 2.52, 2.71, 9.2, 1.93, 0.0], [137.74, 3.03, 1.86, 9.04, 1.82, 0.0], [179.74, 3.52, 1.22, 9.88, 0.94, 0.0], [227.74, 4.01, 1.05, 9.65, 2.72, 0.0], [296.69, 4.52, 0.58, 10.25, -1.37, 0.0], [376.18, 5.0, 0.49, 9.85, -1.66, 0.0], [436.18, 5.52, 0.6, 10.15, 1.64, 0.0], [505.14, 6.02, 0.93, 9.96, -0.59, 0.0]], "hardest_pull_eV_per_Å": 7.57, "at_a_rise_of_Å": 0.81, "as_HfCl₄_comes_clear": {"angle_from_the_normal_deg": 15, "kinetic_energy_of_its_sideways_motion_eV": 0.07, "kinetic_energy_of_its_rotation_and_vibration_eV": 2.0, "kinetic_energy_of_the_slab_eV": 3.77, "largest_move_of_an_atom_of_the_slab_Å": 4.15}}, "tests_of_the_method": {"The frozen removal energy in r²SCAN on a shifted 2×2 mesh": {"eV": 19.07, "difference_eV": 0.02, "difference_%": 0.1}}, "structure": {"about": "In Å, with atoms counted from 0.", "cell": [[11.045, 0.0, 0.0], [-0.301, 10.819, 0.0], [0.0, 0.0, 27.6]], "symbols": ["O", "O", "O", "Hf", "Hf", "O", "O", "O", "Hf", "O", "Hf", "Hf", "O", "O", "O", "O", "O", "Hf", "O", "Hf", "Hf", "O", "O", "O", "O", "O", "O", "Hf", "O", "O", "Hf", "O", "Hf", "Hf", "O", "Hf", "O", "O", "O", "Hf", "O", "H", "H", "O", "H", "H", "O", "H", "H", "O", "Hf", "O", "O", "O", "O", "O", "Hf", "Hf", "O", "O", "Hf", "O", "O", "Hf", "O", "O", "O", "O", "Hf", "O", "Hf", "O", "Hf", "O", "O", "O", "O", "Hf", "Hf", "Hf", "Hf", "O", "O", "O", "Hf", "O", "O", "Hf", "O", "Cl", "Cl", "Cl", "Cl", "Cl", "Cl", "Cl", "Cl"], "positions": [[4.261, 1.958, 4.916], [9.528, 8.735, 4.066], [10.165, 4.413, 4.75], [1.026, 4.792, 4.981], [-0.088, 9.996, 4.558], [4.146, 7.474, 2.655], [6.901, 8.256, 4.61], [1.971, 3.436, 3.627], [3.057, 7.979, 4.209], [5.046, 4.194, 6.951], [2.333, 1.742, 4.914], [5.618, 2.347, 6.356], [9.872, 0.572, 5.287], [7.57, 2.533, 5.751], [1.544, 9.102, 3.87], [0.983, 5.385, 6.872], [2.018, 6.307, 4.3], [8.725, 8.243, 5.782], [9.403, 6.454, 6.39], [8.717, 4.309, 6.109], [5.617, 9.168, 6.042], [10.53, 9.066, 6.431], [4.279, 2.08, 8.061], [5.564, 0.263, 6.567], [1.72, 0.124, 5.932], [3.958, 7.954, 6.117], [6.887, 7.56, 6.973], [8.797, 1.012, 6.78], [7.66, 9.826, 6.836], [9.74, 2.813, 7.216], [-0.152, 6.857, 7.828], [7.726, 4.499, 7.956], [0.732, 10.249, 7.7], [0.517, 3.438, 7.92], [1.548, 3.061, 6.13], [6.206, 5.764, 7.69], [1.466, 8.172, 7.661], [6.846, 1.814, 8.203], [5.192, 9.052, 8.168], [3.387, 7.977, 8.179], [6.962, 5.309, 5.578], [6.879, 6.044, 4.958], [6.892, 8.544, 3.691], [1.034, 0.885, 3.479], [0.503, 1.544, 3.021], [2.618, 3.776, 3.006], [4.565, 9.685, 4.312], [4.377, 10.627, 4.22], [3.936, 6.808, 2.0], [4.163, 6.149, 8.362], [4.048, 3.942, 8.829], [9.347, 8.078, 8.73], [9.978, 0.183, 8.252], [10.31, 5.095, 8.643], [5.802, 4.347, 9.612], [2.819, 10.208, 8.564], [5.228, 0.347, 8.638], [7.327, 8.687, 8.722], [0.989, 1.473, 8.316], [3.817, 2.881, 10.759], [7.441, 3.189, 9.582], [-0.012, 3.156, 10.024], [0.395, 6.936, 9.995], [4.667, 5.384, 13.249], [6.722, 6.856, 9.392], [0.454, 9.841, 9.738], [4.47, 0.245, 10.552], [6.7, 10.439, 9.504], [10.77, 1.071, 9.993], [8.319, 4.702, 10.763], [10.327, 5.129, 10.623], [8.841, 1.774, 10.223], [2.335, 10.194, 10.608], [2.095, 4.076, 9.239], [6.483, 1.847, 10.922], [7.862, 8.626, 10.828], [2.921, 8.166, 10.272], [9.992, 8.552, 10.629], [7.474, 6.543, 11.2], [7.896, 0.238, 11.122], [4.808, 1.696, 11.953], [1.67, 1.164, 10.899], [9.527, 10.473, 11.223], [0.979, 5.053, 11.714], [1.806, 3.202, 11.177], [9.459, 6.795, 11.581], [3.597, 5.52, 11.531], [2.092, 6.734, 11.442], [6.161, 6.4, 12.602], [3.127, 10.719, 13.124], [2.938, 7.161, 13.761], [6.741, -0.015, 13.241], [3.038, 3.176, 13.522], [4.888, 5.461, 15.616], [-0.196, 2.51, 12.74], [0.711, 8.758, 12.473], [6.209, 3.405, 13.306]], "held_atoms": [0, 1, 2, 3, 4, 5, 6, 7, 8, 9, 10, 11, 12, 13, 14, 15, 16, 17, 18, 19, 20, 21, 22, 23, 24, 25, 26, 27, 28, 29, 30, 31, 32, 33, 34, 35, 36, 37, 38, 39, 40, 41, 42, 43, 44, 45, 46, 47, 48], "kicked_atoms": [80, 89], "direction_of_the_kick": [0, 0, 1], "moves_of_over_0.2_Å_by_the_end_of_the_trial_at_15.38_eV": {"O 54": [-0.19, -0.07, 0.23], "O 55": [-0.16, 0.12, -0.06], "Hf 56": [0.2, 0.04, -0.01], "O 59": [-0.02, 0.63, 1.17], "Hf 60": [-0.17, 0.09, 0.22], "Hf 63": [-0.24, -0.13, -0.82], "O 65": [-0.21, 0.07, 0.03], "O 67": [0.18, 0.15, -0.02], "Hf 72": [0.1, 0.21, -0.12], "O 73": [0.03, -0.2, 0.06], "O 74": [0.08, 0.09, 0.36], "O 76": [-0.05, 0.19, -0.22], "Hf 77": [-0.13, 0.16, 0.01], "Hf 79": [-0.18, 0.21, 0.08], "Hf 80": [-0.64, 0.94, 6.56], "O 82": [-0.04, 0.14, 0.15], "O 83": [0.16, 0.07, -0.21], "Hf 84": [0.21, 0.05, 0.11], "O 86": [-0.03, 0.45, -0.64], "Hf 87": [-0.15, 0.27, -0.18], "O 88": [0.16, -1.34, -0.34], "Cl 89": [1.94, 0.75, 4.98], "Cl 90": [-0.26, -0.67, 0.02], "Cl 91": [-4.89, 2.29, 5.64], "Cl 92": [2.83, 0.51, 6.45], "Cl 93": [0.46, 2.54, -3.25], "Cl 94": [0.95, 0.17, 0.56], "Cl 95": [0.42, 0.49, -0.01], "Cl 96": [-2.27, 0.97, 3.49]}}, "run_times": ["r²SCAN relaxation in VASP (97 atoms): 701 s on 16 vCPUs (AMD EPYC).", "single point in VASP (r²SCAN), 8 runs (92 to 97 atoms): 478 to 3,273 s each on 16 vCPUs (AMD EPYC, Intel Xeon).", "single points of a free atom or molecule in VASP, in several spin states (r²SCAN), 5 runs (2 to 5 atoms): 137 to 291 s each on 16 vCPUs (AMD EPYC).", "a leg of a r²SCAN trajectory in VASP, 22 runs (97 atoms): 1,363 to 5,286 s each on 16 vCPUs (AMD EPYC, Intel Xeon).", "single points in VASP (r²SCAN, r²SCAN+rVV10, PBEsol, RPBE), 2 runs (95 to 97 atoms): 461 to 944 s each on 16 vCPUs (AMD EPYC).", "single points of a free atom or molecule in VASP, in several spin states (r²SCAN, r²SCAN+rVV10, PBEsol, RPBE) (2 atoms): 243 s on 16 vCPUs (AMD EPYC).", "r²SCAN single point in VASP, with Bader's charges by critic2 (97 atoms): 136 s on 16 vCPUs (AMD EPYC).", "single points in VASP (r²SCAN, HSE06), 2 runs (95 to 97 atoms): 1,170 to 6,126 s each on 16 vCPUs (AMD EPYC).", "single points of a free atom or molecule in VASP, in several spin states (r²SCAN, HSE06) (2 atoms): 190 s on 16 vCPUs (AMD EPYC)."]}